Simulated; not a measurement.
{"material": "amorphous Al₂SiO₅", "defect": "electrons trapped by the film itself, singly and as a closed-shell pair", "method": "These results are calculated by density functional theory, in the hybrid HSE06 unless a key names another functional. The film is modelled by 6 periodic cells, with no surface, which were chosen from 8 for a low energy, a wide gap and few dangling bonds. First the learned potential PET-MAD-S 1.6 quenched them from the melt at about 70 K/ps, with springs to keep hot anions from pairing. r²SCAN then aged each by keeping whichever of over 100 local disturbances lowered it, and r²SCAN+rVV10 relaxed it to zero stress. Plain r²SCAN then relaxed its atoms once more. Each site is one cell, with the deepest trap that was found in it at each charge. A pair can lie elsewhere than a single carrier, or switch several bonds, so U needn't be one trap's. Our plane-wave PAW DFT code relaxed each charge at fixed volume and spin, first in r²SCAN (500 eV) from distorted starts and from the neighbouring charges' structures, and then in HSE06 (450 eV) from the best of those, at the k-point (¼, ¼, ¼), with Γ too for the band edges. Spin–orbit coupling and zero-point motion are left out. Charged cells have Kumagai and Oba's correction, and vertical levels that of Gake et al., both in our own code, with the film's dielectric constants from perturbation theory in r²SCAN, at Γ in one to three of its cells.", "known_error": "In our tests, mostly on vacancies, H and main-group guests in oxides and nitrides, a site's thermodynamic level in HSE06 moved by 0.05 eV in VASP at the same structures (root mean square), by 0.2 in a cell four times as large, and by 0.2 with 60% more starts, which moved a mean of six sites by 0.1. Most hardly moved, and a few by 1 eV or more. Those starts moved HSE06's vertical levels by 0.4 eV, and formation energies in both HSE06 and r²SCAN by 0.2, apart from two sites in Si₃N₄. Where we compared them, HSE06's gaps of such cells lay from about 1.5 eV under measured ones (SiO₂ and AlN) to about 1 over (Nb₂O₅), so whether a level near an edge is in a real film's gap isn't settled.", "check_against_measurements": "In HSE06, eleven vertical levels in amorphous oxides were 0.9 eV from measured absorption, photoemission and detrapping energies (root mean square), which misses our bar of 0.6, though an absorption also has the attraction that these leave out. The error in a change was 1.2 eV, against 2.1 for predicting none. HSE06's thermodynamic levels in two silicate glasses failed against redox potentials in melts: under 80% of pairs were in order, and changes were worse than predicting none. A melt compensates each charge and these cells don't, and the errors follow the defect's charge, by about 1 eV for each unit.", "warnings": ["Some of these results are doubtful; see the notes after them."], "definitions": "A level is the Fermi level at which two relaxed charges are equal in energy, whatever barrier lies between them. A vertical level keeps the atoms of its first charge, and has no attraction between electron and hole. Each method's edges are its own highest filled and lowest empty levels of the same cell with nothing added. They can be tail states, and they and the film's own traps can lie on the miscoordinated atoms that a fast quench leaves. U is the level at which a charge gains an electron less that at which it loses one. A carrier counts as spread if under about half of it lies in a sphere of 15 atoms' volume. So small a cell can't hold a shallow, hydrogen-like state. A state with no unpaired electron is spin-restricted. Each method has its own state of each charge, which is the lowest that it found, except that one with a spread carrier has to be 0.7 eV lower to count. Charges that weren't tried can be lower, as the film itself can trap further carriers. A bond is any contact within 0.45 Å of the covalent radii's sum that no third atom bridges at over 80°. An atom's spin or share is that in its Voronoi cell.", "charges_tried": ["0", "−1", "−2"], "site": "1 of 6", "the_host_cells_atoms_by_number_of_bonds_in_r2scan": {"Al": {"4": 12, "5": 13, "6": 3}, "O": {"2": 24, "3": 45, "4": 1}, "Si": {"4": 14}}, "structure_before_relaxing_made_from_the_r2scan_host": {"lattice_angstrom": [[10.888, -0.079, 0.118], [-0.082, 11.377, -0.015], [0.118, -0.008, 10.495]], "positions_angstrom": {"Al1": [5.5, 3.49, 6.56], "Al2": [3.25, 6.73, 4.83], "Al3": [6.66, 0.63, 7.4], "Al4": [4.6, 1.28, 4.13], "Al5": [5.58, 9.27, 8.54], "Al6": [2.95, 8.2, 7.09], "Al7": [7.07, 10.8, 4.66], "Al8": [3.41, 3.93, 8.96], "Al9": [7.32, 7.3, 9.79], "Al10": [5.55, 6.61, 2.05], "Al11": [2.22, 10.09, 4.27], "Al12": [3.29, 8.35, 0.02], "Al13": [9.61, 1.82, 4.29], "Al14": [3.8, 2.05, 1.01], "Al15": [4.62, 9.95, 5.51], "Al16": [9.02, 7.96, 2.28], "Al17": [9.33, 3.24, 0.22], "Al18": [4.74, 3.98, 3.48], "Al19": [0.73, 3.46, 8.5], "Al20": [0.29, 7.69, 0.63], "Al21": [0.45, 5.85, 3.08], "Al22": [9.62, 0.6, 8.81], "Al23": [5.57, 4.76, 10.39], "Al24": [9.42, -0.14, 6.18], "Al25": [1.47, 1.46, 10.24], "Al26": [2.8, 3.67, 5.83], "Al27": [2.96, 6.21, 1.85], "Al28": [4.69, -0.07, 9.98], "O29": [5.91, 11.35, 5.91], "O30": [1.87, 6.25, 0.49], "O31": [9.1, 10.78, 9.96], "O32": [1.72, 8.86, 0.59], "O33": [4.51, 9.3, 7.14], "O34": [0.99, 4.33, 2.47], "O35": [4.35, 5.15, 2.04], "O36": [3.22, 8.73, 5.03], "O37": [10.42, 9.11, 1.55], "O38": [6.43, 4.31, 2.99], "O39": [10.54, 5.6, 7.31], "O40": [1.7, 6.98, 6.1], "O41": [3.65, 11.17, 4.59], "O42": [5.31, 0.79, 0.88], "O43": [8.51, 4.02, 7.63], "O44": [0.67, 11.32, 0.34], "O45": [1.83, 0.62, 6.98], "O46": [5.75, 11.18, 8.64], "O47": [1.2, 3.31, 6.74], "O48": [8.55, 3.14, 4.03], "O49": [3.86, 3.46, 7.25], "O50": [7.46, 1.96, 1.91], "O51": [10.23, 4.3, 9.44], "O52": [8.65, 0.37, 4.58], "O53": [5.95, 7.41, 8.39], "O54": [0.13, 1.73, 8.78], "O55": [10.65, 5.82, 4.75], "O56": [7.1, 9.13, 9.48], "O57": [8.29, 8.26, 0.65], "O58": [6.04, 5.1, 6.8], "O59": [0.31, 7.16, 9.46], "O60": [4.07, 7.54, 1.37], "O61": [4.59, 5.35, 8.96], "O62": [3.29, 0.87, 10.16], "O63": [10.76, 2.5, 0.82], "O64": [1.71, 10.34, 2.67], "O65": [2.11, 6.65, 3.3], "O66": [5.18, 2.76, 5.01], "O67": [10.33, 6.69, 2.04], "O68": [6.23, 6.29, 0.43], "O69": [0.82, 10.29, 5.3], "O70": [8.49, 6.39, 8.93], "O71": [5.0, 6.9, 3.96], "O72": [6.0, 9.29, 4.45], "O73": [4.32, 2.37, 2.73], "O74": [2.09, 2.12, 1.46], "O75": [2.94, 7.51, 8.95], "O76": [10.37, 10.71, 7.55], "O77": [4.47, 9.56, 9.96], "O78": [8.22, 9.8, 5.94], "O79": [1.95, 5.09, 8.53], "O80": [2.09, 2.92, 9.43], "O81": [8.64, 4.15, 1.52], "O82": [7.24, 10.61, 1.37], "O83": [10.53, 1.4, 5.81], "O84": [4.4, 3.42, 10.45], "O85": [9.08, 8.65, 3.85], "O86": [10.01, 7.87, 6.25], "O87": [4.07, 6.78, 6.61], "O88": [3.51, 4.82, 4.71], "O89": [7.44, 7.35, 5.41], "O90": [6.46, 2.4, 7.64], "O91": [2.37, 2.19, 4.96], "O92": [6.1, 0.36, 3.41], "O93": [8.39, 0.65, 7.43], "O94": [6.95, 4.0, 9.73], "O95": [1.82, 9.41, 7.62], "O96": [7.05, 7.41, 2.75], "O97": [10.97, 1.81, 3.29], "O98": [8.54, 2.11, 9.55], "Si99": [5.19, 6.17, 7.63], "Si100": [6.59, 0.62, 1.87], "Si101": [9.37, 5.23, 8.34], "Si102": [0.11, 6.65, 5.99], "Si103": [1.21, 1.78, 6.04], "Si104": [7.61, 3.11, 8.62], "Si105": [8.76, 8.36, 5.39], "Si106": [0.76, 2.8, 2.06], "Si107": [6.39, 7.7, 4.22], "Si108": [1.0, 10.53, 6.9], "Si109": [7.76, 3.45, 2.67], "Si110": [1.74, 6.44, 9.34], "Si111": [7.97, 9.81, 0.13], "Si112": [0.88, 10.13, 1.33]}}, "gap_in_hse06_ev": 5.77, "gap_in_r2scan_ev": 4.63, "levels": [{"charges": "0/−1", "above_valence_edge_in_hse06_ev": 5.67, "below_conduction_edge_in_hse06_ev": 0.1, "above_valence_edge_in_r2scan_ev": 4.76}, {"charges": "−1/−2", "above_valence_edge_in_hse06_ev": 5.34, "below_conduction_edge_in_hse06_ev": 0.43, "above_valence_edge_in_r2scan_ev": 4.6}, {"charges": "0/−2", "above_valence_edge_in_hse06_ev": 5.51, "below_conduction_edge_in_hse06_ev": 0.26, "above_valence_edge_in_r2scan_ev": 4.68}], "vertical_levels": [{"from_charge": "−1", "to_charge": "0", "above_valence_edge_in_hse06_ev": 3.57, "below_conduction_edge_in_hse06_ev": 2.2}, {"from_charge": "−2", "to_charge": "−1", "above_valence_edge_in_hse06_ev": 1.52, "below_conduction_edge_in_hse06_ev": 4.26}], "u_by_charge_in_hse06_ev": {"−1": -0.33}, "states_in_hse06": [{"charge": "0", "unpaired_electrons": 0, "lowest_of_the_charges_tried_at_fermi_levels": "below 5.51 eV", "unpaired_electrons_tried_in_either_method": [0], "starts": {"HSE06": 1, "r²SCAN": 3}, "largest_force_ev_per_angstrom": 0.025}, {"charge": "−1", "unpaired_electrons": 1, "carriers": "bound", "correction_included_in_hse06_ev": 0.19, "atoms_with_most_spin": [{"atom": "Al26", "spin": 0.51, "bonds": "O at 1.85, O at 1.87, O at 1.94, O at 1.95 Å"}], "other_minima": [{"uncorrected_energy_over_this_in_hse06_ev": 0.42, "unpaired_electrons": 1}, {"uncorrected_energy_over_this_in_hse06_ev": 0.81, "unpaired_electrons": 1}], "unpaired_electrons_tried_in_either_method": [1], "starts": {"HSE06": 6, "r²SCAN": 15}, "largest_force_ev_per_angstrom": 0.027, "relaxed_positions_of_atoms_that_moved_over_0.15_angstrom": {"Al4": [3.97, 1.55, 4.34], "Al26": [2.58, 4.04, 5.84], "O35": [4.45, 5.17, 1.9], "O40": [1.66, 7.14, 6.14], "O82": [7.19, 10.6, 1.22], "O88": [3.73, 4.83, 4.63], "O92": [6.21, 0.22, 3.37]}}, {"charge": "−2", "unpaired_electrons": 0, "carriers": "bound", "lowest_of_the_charges_tried_at_fermi_levels": "above 5.51 eV", "correction_included_in_hse06_ev": 0.85, "shortest_new_or_shortened_unbridged_contacts_between_the_films_cations": ["Al19–Si103 at 2.43 Å"], "trapped_pairs": [{"what": "a pair of electrons", "mainly_on": [{"atom": "Si103", "share": 0.3, "bonds": "O at 1.63, O at 1.65, O at 1.68, Al at 2.43 Å"}, {"atom": "Al19", "share": 0.21, "bonds": "O at 1.76, O at 1.86, O at 1.91, O at 2.06, Si at 2.43 Å"}, {"atom": "O91", "share": 0.11, "bonds": "Si at 1.63, Al at 1.71 Å"}]}], "unpaired_electrons_tried_in_either_method": [0], "starts": {"HSE06": 1, "r²SCAN": 21}, "largest_force_ev_per_angstrom": 0.037, "relaxed_positions_of_atoms_that_moved_over_0.15_angstrom": {"Al2": [2.83, 6.33, 5.02], "Al4": [4.85, 1.3, 4.09], "Al6": [2.92, 8.4, 6.82], "Al11": [2.21, 10.35, 4.35], "Al17": [9.42, 3.1, 0.12], "Al18": [4.9, 3.97, 3.42], "Al23": [5.43, 4.81, 10.5], "Al26": [2.67, 3.86, 5.72], "O34": [0.86, 4.24, 2.6], "O35": [4.46, 5.17, 1.88], "O36": [3.22, 9.05, 5.06], "O38": [6.55, 4.23, 2.88], "O40": [1.59, 7.45, 5.99], "O41": [3.71, 11.39, 4.58], "O45": [1.76, 0.76, 7.17], "O47": [1.59, 5.18, 5.66], "O48": [8.67, 3.09, 3.92], "O49": [3.74, 3.51, 7.17], "O50": [7.56, 1.87, 1.85], "O54": [-0.04, 1.74, 8.99], "O55": [10.43, 6.04, 4.63], "O66": [5.37, 2.73, 4.99], "O69": [0.8, 10.48, 5.39], "O71": [5.14, 6.9, 3.81], "O81": [8.7, 4.05, 1.38], "O83": [10.42, 1.47, 5.96], "O86": [10.01, 7.75, 6.35], "O87": [3.91, 6.78, 6.59], "O88": [3.78, 4.73, 4.59], "O91": [2.0, 2.38, 5.18], "O94": [6.79, 4.03, 9.77], "O95": [1.95, 9.58, 7.68], "O96": [7.18, 7.49, 2.69], "O97": [11.01, 1.62, 3.32], "Si102": [0.21, 6.51, 5.94], "Si103": [1.02, 2.04, 6.44], "Si104": [7.48, 3.16, 8.67], "Si108": [1.03, 10.66, 7.0], "Si109": [7.87, 3.37, 2.56]}}], "notes_on_the_results": {"warnings": ["HSE06 often shares a hole between two O in silica, as at five of our six sites of Al there, where spin resonance finds it on one."]}}